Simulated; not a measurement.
{"material": "amorphous Zn₇₃Hf₂₀Ga₇ oxide", "nominal_atomic_percent": {"Ga": 3.13, "Hf": 8.95, "O": 55.26, "Zn": 32.66}, "how_its_cells_were_made": "The learned potential PET-MAD-S 1.6 cooled 6 melts of about 100 atoms (starting temperature 3700 to 4400 K) at 81 to 96 K/ps, with its pressure corrected to DFT's, to 45% of their starting temperature, and then to 300 K in a few ps. VASP, in r²SCAN+rVV10 without spin, then relaxed each glass's atoms and volume at 0 K. Springs kept the hot anions from pairing. So fast a quench leaves more disorder than a real glass has, and the composition may really crystallise or unmix.", "cell": "Number 4 of 6. One cell's values scatter about the glass's.", "atoms_in_the_cell": {"Ga": 2, "Hf": 9, "O": 53, "Zn": 32}, "structure": {"method": "A learned potential's quench, last relaxed in r²SCAN+rVV10 by our DFT code.", "cubic_cell_side_angstrom": 10.72, "positions_angstrom": {"Ga": [[8.9, 6.15, 1.44], [10.0, 1.85, 0.88]], "Hf": [[2.68, 6.59, 10.03], [1.6, 9.39, 4.46], [4.52, 0.01, 4.91], [9.39, 3.64, 3.95], [6.56, 7.65, 6.68], [2.08, 2.69, 9.02], [1.59, 6.1, 4.52], [7.43, 2.55, 9.27], [1.93, 2.75, 4.86]], "O": [[4.89, 6.66, 7.37], [2.11, 5.7, 2.47], [2.49, 7.65, 8.39], [9.69, 2.06, 2.67], [2.34, 0.17, 0.22], [5.85, 6.42, 4.88], [5.81, 0.85, 6.32], [0.77, 7.68, 3.67], [3.22, 10.0, 3.38], [7.27, 6.28, 2.17], [6.85, 0.73, 9.21], [3.95, 2.03, 4.81], [7.69, 6.0, 7.42], [8.84, 2.86, 10.57], [10.2, 2.43, 5.41], [4.99, 8.27, 2.32], [0.79, 2.87, 0.28], [7.39, 2.88, 4.41], [3.06, 9.95, 6.17], [1.43, 0.79, 4.89], [7.62, 9.25, 1.07], [6.02, 0.5, 3.48], [0.5, 9.29, 6.19], [2.17, 3.09, 6.84], [0.25, 3.77, 8.42], [2.85, 4.73, 8.83], [9.8, 4.76, 2.22], [10.57, 8.84, 9.06], [6.8, 8.83, 8.26], [2.92, 7.58, 5.07], [3.52, 2.67, 10.59], [6.19, 4.12, 9.62], [5.07, 10.21, 0.33], [3.13, 4.72, 4.8], [8.88, 5.88, 10.3], [10.12, 0.11, 0.55], [8.53, 0.09, 6.11], [0.59, 4.35, 4.4], [4.53, 5.98, 0.01], [5.48, 8.98, 5.51], [8.29, 7.75, 5.45], [0.87, 5.88, 10.49], [8.26, 2.92, 7.58], [5.19, 3.86, 2.25], [2.17, 2.87, 2.75], [8.55, 5.1, 5.03], [5.46, 3.88, 6.89], [10.26, 9.86, 3.59], [0.72, 1.11, 8.4], [3.49, 1.39, 8.29], [0.56, 6.32, 6.45], [2.44, 8.04, 0.63], [9.97, 7.64, 1.35]], "Zn": [[6.79, 9.65, 10.1], [3.59, 8.15, 6.89], [10.21, 7.4, 10.13], [7.31, 3.98, 6.2], [0.71, 10.34, 9.94], [10.12, 2.29, 7.34], [4.75, 4.97, 8.41], [7.4, 5.6, 9.2], [4.65, 7.76, 4.1], [9.35, 6.26, 6.37], [5.62, 6.8, 1.35], [4.48, 2.22, 6.85], [6.15, 9.92, 2.06], [1.44, 4.89, 7.38], [10.22, 0.91, 4.21], [10.24, 4.38, 10.06], [1.12, 7.33, 1.79], [1.62, 0.23, 6.98], [0.95, 4.26, 1.77], [5.67, 2.5, 3.45], [9.41, 9.29, 5.36], [7.37, 1.05, 5.0], [0.75, 8.05, 7.61], [7.55, 6.48, 4.02], [3.49, 9.49, 1.36], [4.68, 5.22, 5.74], [7.1, 10.6, 7.44], [4.8, 4.0, 0.37], [3.53, 4.42, 2.84], [2.37, 1.74, 1.27], [4.11, 0.67, 9.95], [9.39, 9.51, 1.79]]}}, "density": {"method": "The volume that VASP's r²SCAN+rVV10 gave after the learned potential's quench.", "known_error": "It was 4% from the measured density (root mean square) in 45 oxide glasses and dense films.", "g_per_cm3": 6.32}, "thermal_conductivity": {"method": "Calculated by the harmonic theory of Allen and Feldman, in r²SCAN+rVV10 without spin, by our plane-wave PAW DFT code. That relaxed the cell's atoms again at its volume, to 0.003 eV/Å, and found its force constants by perturbation theory, at 500 eV and Γ. They were interpolated to 4×4×4 wavevectors, with the long-ranged forces of the Born charges. A mode's diffusivity sums its couplings to the others by the heat flux, and we gave that sum's delta function a Gaussian's standard deviation of 0.95 meV, which is four spacings of the lower half of the modes. The modes have Bose–Einstein statistics, and the structure is frozen at every temperature. Anharmonicity, the long free paths of sound waves, any electrons' heat and a film's interfaces are left out.", "known_error": "It usually reads low, and it failed its check on films. For about 55 bulk oxide glasses at room temperature, it gave a median 0.8 of the measured value, and 0.65 to 1.1 for eight in ten. About a quarter of those were measured as diffusivities, which we multiplied by our own heat capacities. For 19 oxide and nitride films the median was 0.8 too, but that range was 0.5 to 1.6, and it predicted the changes between one laboratory's films no better than assuming none. In–Zn and In–Ga–Zn oxides read 0.45 to 0.75, and no oxide of Hf or Zr could be checked. Other temperatures are nearly unchecked, and the cold values can be much lower still, as Si₃N₄'s was at 100 K.", "at_300_k_w_per_m_k": 0.696, "along_x_y_and_z_at_300_k_w_per_m_k": [0.639, 0.728, 0.72], "by_temperature_w_per_m_k": {"100 K": 0.401, "150 K": 0.518, "200 K": 0.599, "250 K": 0.656, "300 K": 0.696, "400 K": 0.744, "500 K": 0.771, "600 K": 0.787}}, "dielectric_response": {"method": "Perturbation theory in r²SCAN+rVV10 by our DFT code, on a shifted 2×2×2 mesh, with the ions' part from the harmonic modes at Γ. One soft mode can dominate that part in a cell.", "known_error": "These weren't themselves checked against measurements. In 356 oxide cells both constants were a median 2% above those of a method in VASP, whose static constant erred by about 25% against measured oxides. That one was 1.6 to 1.8 times too high for five of nine films with much La or Zr, and only 0.4 to 0.6 of the four highest measured constants, those of Nb₂O₅, SrTa₂O₆, LaLuO₃ and a bismuth borate.", "electronic_dielectric_constant": 3.96, "static_dielectric_constant": 14.7, "mean_born_charges_e": {"Ga": 2.87, "Hf": 4.69, "O": -2.15, "Zn": 2.07}}, "run_times": ["r²SCAN+rVV10 relaxation, perturbation theory with a field and Allen–Feldman sums in our DFT code (96 atoms): 761 s on 16 vCPUs (AMD EPYC)."]}